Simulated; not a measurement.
{"formula": "KCaCoCl5", "space_group": "C2/c", "property": "altermagnetism and spin splitting", "method": {"name": "r²SCAN+U+rVV10 (U = 2.3 eV on Co)", "program": "dft", "known_error": "Its classing of a given order agreed with a second analysis for all 137 antiferromagnets in our tests, so it is as sure as the calculated order and structure."}, "notes": ["These values belong to the calculated collinear order, which may well not be the real one, and another order would have others.", "The remaining notes are on the crystal's structure and ground state.", "In our tests on five chlorides and bromides, the gap in r²SCAN with a U was up to 1.5 eV too narrow.", "r²SCAN+U+rVV10 can choose the wrong magnetic order, or give one to a crystal that really has none."], "caution": "The crystal's structure or ground state is in some doubt; see the notes after the results.", "values": {"is_altermagnet": false, "largest_spin_moment_within_a_sphere_μB": 2.6}, "structure": {"cell": {"a": 8.725, "b": 11.749, "c": 9.507, "beta": 112.68}, "sites": [["K", "4e", 0, 0.3503, 0.25], ["Ca", "4a", 0, 0, 0], ["Co", "4e", 0, 0.6828, 0.25], ["Cl", "4e", 0, 0.0934, 0.25], ["Cl", "8f", 0.1249, 0.2085, 0.6267], ["Cl", "8f", 0.1756, 0.4306, 0.9401]], "relaxed_in": "r²SCAN+U+rVV10 (U = 2.3 eV on Co)", "starting_structure": "a calculated one from the Alexandria database"}, "ground_state": {"method": "r²SCAN+U+rVV10", "program": "dft", "energy_above_hull_meV_per_atom": 40, "magnetic_order": "antiferromagnetic", "kind_of_order_is_decided_in_this_method": false}, "notes_on_the_results": {"notes": ["In the calculated order, spins are parallel out to 5.30 Å, and opposed in all of the Co–Co pairs at 6.41 Å and in all at 7.32 Å. The real crystal's pattern can be another.", "It isn't an altermagnet, since a translation takes one spin's atoms to the other's, which makes the two spins' bands the same at every k-point. None of the orders that were searched is one.", "The remaining notes are on the crystal's structure and ground state.", "The magnetic order is undecided, since the lowest states are too close to rank with confidence.", "The gap depends on the order: in r²SCAN+U+rVV10 and on the same k-points, another state, with a net moment of 3.0 μB per formula unit, has a gap that is 0.08 eV narrower."]}}